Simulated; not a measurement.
{"formula": "MnGaAl3", "space_group": "Imma", "property": "magnetocrystalline anisotropy and orbital moments", "method": {"name": "r²SCAN with spin–orbit coupling, in the projected form, by second variation, summed by tetrahedra", "program": "dft", "known_error": "On 20 ferromagnetic metals in our tests, given their measured structures and orders, it had the measured easy direction for 16 and the anisotropy constant within a factor of two for 10, but another order can reverse its sign. r²SCAN has no unique form for spins that can tilt. On 60 random magnets with small cells, in the DFT code but with smearing, older PAW data and coarser k-meshes, the spin–orbit part in its multicollinear form, which we trust less, differed from the projected form's by a median of 21%, and had the other sign for 6. In the projected form, second variation came within 10% of self-consistent runs for 56 of the 58 of those that had both."}, "notes": ["The anisotropy is for 0 K, and includes the dipolar energy. We haven't tested the orbital moments against measurements.", "An element's sites are numbered as they come in the structure.", "The remaining notes are on the crystal's structure and ground state.", "r²SCAN can give a metal moments that are too large, or that the real one lacks, and can choose the wrong order."], "values": {"anisotropy_constant_MJ_per_m3": 0.25, "anisotropy_energy_meV_per_magnetic_atom": 0.12, "easy_axis": "b", "hard_axis": "c", "direction_is_clear_of_the_k_point_error": true, "orbital_moments_μB": {"spins along b": {"Mn": 0.021}, "spins along a": {"Mn": 0.019}}}, "structure": {"cell": {"a": 4.938, "b": 9.762, "c": 6.536}, "sites": [["Mn", "4e", 0, 0.25, 0.9209], ["Ga", "4a", 0, 0, 0], ["Al", "4c", 0.25, 0.25, 0.25], ["Al", "8h", 0, 0.1181, 0.5946]], "relaxed_in": "r²SCAN", "starting_structure": "a calculated one from the Alexandria database"}, "ground_state": {"method": "r²SCAN", "program": "dft", "energy_above_hull_meV_per_atom": 99, "magnetic_order": "antiferromagnetic"}, "notes_on_the_results": {"notes": ["In the calculated order, spins are parallel out to 4.96 Å, and opposed in all of the Mn–Mn pairs at 4.99 Å and in all at 6.37 Å. The real crystal's pattern can be another.", "Spin–orbit coupling is added to the collinear state by second variation. In r²SCAN the spin moments within atomic spheres are Mn ±2.30, Al1 ±0.06, Al2 ±0.03 μB.", "The easiest direction is b. Spins along a cost 0.121 meV per magnetic atom more, and along c, the hardest, 0.150. The barrier between the first two is K = 0.246 MJ/m³, to within about 0.002 from the k-points and how they are summed.", "In meV per magnetic atom, the energy along a less that along b is made of +0.147 from spin–orbit coupling in second variation with smearing, +0.001 from removing the smearing and −0.027 from the dipolar fields between the atoms (without a sample's shape). Half the change in each element's spin–orbit energy is Mn +0.103, Ga +0.038, Al +0.005. That splits what two elements cause together equally between them, and would add up to the first part if second order were exact.", "Orbital moments are means over a site's atoms, projected on orthogonalised (Löwdin) atomic orbitals, in second variation, and positive where parallel to the atom's spin.", "The dipolar part is summed over the spin density of the run without spin–orbit coupling. It leaves out each atom's field on itself, taking an atom to be all the points that lie nearest to it. With touching spheres as the atoms, it would be −0.026 meV per magnetic atom, in place of −0.027.", "In its projected form, r²SCAN sees the spin density only along the direction that is being tested, so a tilt of the spins away from that direction has no exchange field.", "The finest k-mesh has 1,024 points. The directions' energies are summed on it by tetrahedra, which have no smearing but converge more slowly with the k-mesh. The density, the spin and orbital moments and the elements' shares have a Gaussian smearing of 0.1 eV. The PAW data and the cutoff, of 528 eV, are the defaults of the DFT code."]}, "run_times": {"this_property": ["r²SCAN single point (20 atoms, 128 k-points, spin-polarised): 19 s on 8 vCPUs (Intel Xeon).", "NumPy and SciPy, dipolar sum over the spin density: 7 s on 8 vCPUs (Intel Xeon).", "r²SCAN single point with force-theorem magnetic anisotropy, continued from the converged state, 2 runs (20 atoms, 128 k-points, spin-polarised): 64 s and 3.3 min (1,024-point k-mesh for the non-self-consistent bands) on 8 vCPUs (Intel Xeon).", "Together these used 39 vCPU-minutes."]}}